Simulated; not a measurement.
{"formula": "CdTiO3", "space_group": "Pnma", "property": "effective masses", "method": {"name": "r²SCAN without spin–orbit coupling or phonons, as the bare bands' conductivity masses, averaged over each edge's carriers at 300 K", "program": "The DFT code and BoltzTraP2 26.3.1", "known_error": "We have no test on bands as narrow as its holes', whose masses depend strongly on the functional, and whose real carriers often hop as small polarons, while in our tests the electrons' masses of 12 semiconductors were 8% off HSE06's."}, "notes": ["A carrier's mass is the harmonic mean over directions.", "The distance to the next band is the least at one k-point, among the states within 0.1 eV of the edge.", "The remaining notes are on the crystal's structure and ground state.", "A real form can lie above another if it is made at high pressure or temperature. DFT can also misrank two forms, as r²SCAN puts rutile above anatase, and hcp Co above bcc.", "The gap in r²SCAN is typically 20 to 30% too narrow, by our tests."], "caution": "The crystal's structure or ground state is in some doubt; see the notes after the results.", "values": {"electron_mass_mₑ": 1.1, "electron_masses_by_direction_mₑ": {"along a": 1.1, "along c": 1.1, "along b": 1.1}, "electron_density_of_states_mass_mₑ": 1.9, "effective_density_of_conduction_states_at_300_K_per_cm3": 6.5e+19, "conduction_bottom_at": "Γ", "distance_to_the_next_conduction_band_eV": 0.0, "hole_mass_mₑ": 3.4, "hole_masses_by_direction_mₑ": {"along c": 2.4, "along a": 3.9, "along b": 4.8}, "hole_density_of_states_mass_mₑ": 4.6, "effective_density_of_valence_states_at_300_K_per_cm3": 2.5e+20, "valence_top_at": "Γ", "distance_to_the_next_valence_band_eV": 0.01}, "structure": {"cell": {"a": 5.426, "b": 7.623, "c": 5.307}, "sites": [["Cd", "4c", 0.0405, 0.25, 0.4908], ["Ti", "4a", 0, 0, 0], ["O", "4c", 0.4713, 0.25, 0.5912], ["O", "8d", 0.2035, 0.5477, 0.7009]], "relaxed_in": "r²SCAN", "starting_structure": "a calculated one from the Materials Project"}, "ground_state": {"method": "r²SCAN", "program": "dft", "energy_above_hull_meV_per_atom": 27, "magnetic_order": "none"}, "notes_on_the_results": {"notes": ["The remaining notes are on the crystal's structure and ground state.", "The crystal lies 27 meV per atom above another structure of this formula, one from the Materials Project in space group R-3."]}, "run_times": {"this_property": ["r²SCAN single point with band energies, 6 runs (20 atoms, 36 k-points): from 8 s (bands at 54 k-points) to 23 s (bands at 320 k-points) on 16 vCPUs (AMD EPYC), summing to 96 s.", "r²SCAN single point with band energies (20 atoms, 36 k-points, bands at 1 k-point): 12 s on 4 vCPUs (AMD EPYC).", "BoltzTraP2, band interpolation and Boltzmann transport (20 atoms, 12 bands, 669 irreducible k-points): 33 s on 4 vCPUs (AMD EPYC).", "Together these used 29 vCPU-minutes."]}}